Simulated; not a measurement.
{"formula": "RbCuRuF6", "space_group": "C2/c", "property": "band gap", "method": {"name": "HSE06, without phonons or spin–orbit coupling", "program": "dft", "known_error": "In our tests on 44 magnetic insulators of 3d metals, HSE06 missed the measured gap, mostly an edge of absorption, by 0.7 eV on average, and was usually too wide."}, "notes": ["An atomic sphere holds only a third to three quarters of a 4d or 5d ion's spin.", "Coordinates of k are in the reciprocal axes of the conventional cell.", "The remaining notes are on the crystal's structure and ground state.", "r²SCAN can choose the wrong magnetic order, or give one to a crystal that really has none."], "caution": "The crystal's structure or ground state is in some doubt; see the notes after the results.", "values": {"band_gap_eV": 2.39, "gap_type": "indirect", "valence_top_at": "zone-boundary point k = (0, 1, 0)", "conduction_bottom_at": "zone-boundary point k = (0.5, 0.5, −0.5)", "least_direct_gap_eV": 2.43, "least_direct_gap_at": "zone-boundary point k = (0.5, 0.5, −0.5)", "sizes_of_the_largest_moments_within_atomic_spheres_μB": {"Cu": 0.82, "Ru": 0.65}}, "structure": {"cell": {"a": 10.068, "b": 10.604, "c": 7.036, "beta": 131.76}, "sites": [["Rb", "4e", 0, 0.3501, 0.25], ["Cu", "4a", 0, 0, 0], ["Ru", "4c", 0.25, 0.25, 0], ["F", "4e", 0, 0.0664, 0.25], ["F", "4e", 0, 0.6763, 0.25], ["F", "8f", 0.2028, 0.1105, 0.133], ["F", "8f", 0.2096, 0.1475, 0.7339]], "relaxed_in": "r²SCAN", "starting_structure": "a calculated one from the Alexandria database"}, "ground_state": {"method": "r²SCAN", "program": "dft", "energy_above_hull_meV_per_atom": 41, "band_gap_eV": 0.39, "magnetic_order": "antiferromagnetic"}, "notes_on_the_results": {"notes": ["The remaining notes are on the crystal's structure and ground state.", "The crystal's relaxation began in space group Imma with 18 atoms in the primitive cell, and didn't keep that symmetry.", "The ground state leaves out spin–orbit coupling, which is strong on Ru, and can change or remove the moments, and with them the order and any gap."]}, "run_times": {"this_property": ["HSE06 single point with band energies (18 atoms, 3×3×3 k-mesh, bands at 7 k-points, spin-polarised): 1.8 min on 16 vCPUs (Intel Xeon)."]}}